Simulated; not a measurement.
{"formula": "Au2Ge3", "space_group": "P6_3/mmc", "property": "Mössbauer parameters", "of": {"nucleus": "197Au"}, "method": {"name": "r²SCAN", "program": "dft", "known_error": "Those of linear gold(I) were 11 to 38% too small, and those of square-planar gold(III) up to 1.9 mm/s off, most of all where the measured one is near zero."}, "notes": ["Spin–orbit coupling is left out, which can move the gradients at and beside Au. In our tests it moved some heavy elements' by next to nothing, and Bi's in Bi₂Se₃ by over half.", "The line was fitted to shifts from −1.47 to +2.45 mm/s, so one outside that range may be further off."], "values": {"sites": {"Au": {"isomer_shift_mm_per_s": null, "quadrupole_splitting_mm_per_s": -0.37, "Vzz_1e21_V_per_m2": -3.5, "asymmetry": 0, "Vzz_axis": "along c (along its bonds to Au and Ge)"}}}, "structure": {"cell": {"a": 4.284, "c": 12.6}, "sites": [["Au", "4f", "1/3", "2/3", 0.139], ["Ge", "2b", 0, 0, 0.25], ["Ge", "4f", "1/3", "2/3", 0.571]], "relaxed_in": "r²SCAN", "starting_structure": "a calculated one from the Alexandria database"}, "ground_state": {"method": "r²SCAN", "program": "dft", "energy_above_hull_meV_per_atom": 162, "magnetic_order": "none"}, "notes_on_the_results": {"notes": ["The parameters are for atoms at rest. Velocities are for the γ ray of 77.3 keV. The splitting has the sign of eQVzz, for the ground level's tabulated quadrupole moment Q of +547 mb (Stone, IAEA, INDC(NDS)-0833, 2021).", "At Au the isomer shift comes out as +2.95 mm/s.", "By Löwdin's projections in the DFT code, Au's d orbitals hold 9.51 electrons, and dxy + dx²−y² − (dxz + dyz)/2 − dz² is +0.01, with z along the axis of Vzz. These counts move charge from anions to cations, so they compare only between sites with like neighbours, and to about 0.03 electron. A positive imbalance makes Vzz more positive, but uneven p orbitals, which aren't counted, often outweigh it.", "The isomer shift is against a source in Pt, from the density at the nucleus by a straight line that is fitted to the measured shifts of 12 sites. It misses those by nearly a fifth of their range, so the shift isn't given as a value."]}, "run_times": {"this_property": ["r²SCAN single point with electric field gradients (10 atoms, 2,527 k-points): 45 s on 4 vCPUs (Intel Xeon).", "r²SCAN single point with electric field gradients on a coarser k-mesh as a check (10 atoms, 1,125 k-points): 1.7 min on 4 vCPUs (Intel Xeon).", "r²SCAN single point (10 atoms, 576 k-points): 34 s on 4 vCPUs (Intel Xeon).", "Together these used 12 vCPU-minutes."]}}